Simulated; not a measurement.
{"material": "amorphous Ti₀.₆Sr₀.₄O₁.₆ on GaN", "family": "amorphous insulators on GaN and silicon carbide", "design": {"channel": "GaN", "host": "Ti", "guest": "Sr", "share": 0.4, "nitrogen": 0}, "what": "one cell of amorphous Ti₀.₆Sr₀.₄O₁.₆", "formula": "Sr16Ti24O64", "method": "Quenched from the melt with the learned potential PET-MAD, which also gave the vibrations, and relaxed with its cell in r²SCAN (our DFT code). The gap with vibrations is from one snapshot, so its difference from the gap at rest is noisy. A gap is at Γ. It passes over one filled level for every 20 anions, and up to as many empty ones that are spread over fewer than ten atoms. The optical permittivity is from r²SCAN in VASP.", "check_against_measurements": {"summary": "Barriers for holes were compared with 18 photoemission values from three groups, mostly of simple oxides on GaN. A change of insulator within one group's values was 0.63 eV off, against 1.03 eV for predicting no change, but among the metal oxides alone it was hardly better than predicting no change. Barriers for electrons failed the same check (1.6 eV off, no better than no change), and oxynitrides, the interface's own dipole and the other properties are unchecked.", "properties": {"barrier for holes": {"bar": "missed, with an error in a change of 0.63 eV, where 0.5 was allowed and predicting no change gives 1.03", "least_change_taken_as_resolved": "0.65 eV"}}, "failed": {"barrier for electrons": "an error in a change of 1.63 eV, against a bar of 0.50 and 1.60 for predicting no change"}}, "known_limit": "Against 12 measured cases on GaN and SiC, ten of this method's conduction edges were within about 0.8 eV, as often high as low. MgO's was about 3 eV too low, and that of an oxide of Al and Ti 1.5 eV too high. So a change in the barrier for electrons between insulators was no better than predicting none.", "caveats": ["By our own rule, a cell is partly crystallised if its cations' strongest Bragg peak is over half a perfect crystal's. Glassy ones have 0.15 to 0.4 of it, and some lie between.", "The hybrid's gaps of these glasses can miss those of real films by about 2 eV either way. Silica's is 9.9 eV against a measured 8.9 (Afanas'ev and Stesmans, 2000), and MgO's barriers on GaN are 2.3 eV for holes and 0.1 for electrons, against a measured 1.2 and 2.8 (Supardan and colleagues, 2019)."], "quench_ps": 14.7, "partly_crystallised": false, "density_g_cm3": 3.922, "optical_permittivity_zz": 3.86, "gap_ev": {"r2scan": 3.687, "hse06": 4.942, "dielectric_dependent_pbe0": 5.8, "dielectric_dependent_pbe0_with_vibrations": 5.313}, "cations": {"Sr": {"anions_around": 6.562, "median_bond_angstrom": 2.518}, "Ti": {"anions_around": 5.292, "median_bond_angstrom": 1.913}}, "largest_force_left_ev_angstrom": 0.037, "structure_from_learned_potential": {"lattice_angstrom": [[11.473, 0.0, 0.0], [0.0, 11.473, 0.0], [0.0, 0.0, 11.473]], "sites_fractional": [["Sr", 0.3349, 0.2083, 0.3484], ["Sr", 0.4704, 0.9035, 0.8825], ["O", 0.2058, 0.1134, 0.8988], ["Ti", 0.0009, 0.7008, 0.5297], ["O", 0.878, 0.9432, 0.7704], ["O", 0.7702, 0.1103, 0.9185], ["O", 0.8236, 0.2241, 0.4265], ["Ti", 0.5822, 0.4213, 0.4027], ["O", 0.0693, 0.8408, 0.5457], ["Ti", 0.8197, 0.8292, 0.3137], ["Sr", 0.759, 0.8909, 0.5893], ["O", 0.483, 0.5499, 0.4027], ["Ti", 0.4284, 0.6675, 0.0831], ["Ti", 0.6732, 0.7725, 0.0634], ["Sr", 0.0547, 0.4684, 0.9784], ["Sr", 0.8505, 0.2375, 0.1119], ["O", 0.5118, 0.2892, 0.4315], ["O", 0.8715, 0.744, 0.4258], ["O", 0.2261, 0.891, 0.3065], ["O", 0.3464, 0.266, 0.9422], ["O", 0.0698, 0.7217, 0.0189], ["Sr", 0.9717, 0.7529, 0.8199], ["Ti", 0.0086, 0.86, 0.0901], ["O", 0.8418, 0.7012, 0.6438], ["Ti", 0.1348, 0.2402, 0.5892], ["O", 0.0109, 0.1821, 0.6605], ["O", 0.5526, 0.712, 0.9725], ["Ti", 0.4898, 0.9388, 0.4066], ["Ti", 0.4623, 0.6611, 0.5998], ["O", 0.2589, 0.4132, 0.3159], ["O", 0.1978, 0.8376, 0.8412], ["O", 0.3022, 0.6147, 0.5893], ["O", 0.4533, 0.3248, 0.1869], ["O", 0.3125, 0.6097, 0.1828], ["Ti", 0.5815, 0.3961, 0.1085], ["O", 0.548, 0.6989, 0.201], ["Ti", 0.5849, 0.6881, 0.365], ["Ti", 0.2907, 0.9488, 0.1842], ["O", 0.4579, 0.3213, 0.7174], ["O", 0.7893, 0.7176, 0.1813], ["O", 0.441, 0.9883, 0.2623], ["O", 0.8903, 0.5068, 0.5095], ["Ti", 0.7687, 0.5777, 0.5663], ["Ti", 0.7814, 0.4677, 0.8942], ["O", 0.1562, 0.9188, 0.0794], ["O", 0.7098, 0.584, 0.363], ["O", 0.4649, 0.5054, 0.0646], ["Ti", 0.3289, 0.4429, 0.1814], ["O", 0.186, 0.4792, 0.7962], ["O", 0.6158, 0.0336, 0.4686], ["O", 0.378, 0.03, 0.7498], ["O", 0.4525, 0.7768, 0.6981], ["O", 0.6632, 0.4097, 0.2488], ["Sr", 0.3806, 0.4645, 0.8706], ["O", 0.451, 0.7789, 0.4429], ["Sr", 0.5452, 0.1017, 0.1158], ["Ti", 0.1731, 0.5291, 0.6527], ["O", 0.2259, 0.3873, 0.0786], ["O", 0.9069, 0.4674, 0.2007], ["O", 0.5288, 0.1317, 0.8874], ["Ti", 0.3316, 0.1658, 0.8126], ["O", 0.5098, 0.549, 0.7056], ["O", 0.928, 0.9467, 0.9951], ["Sr", 0.0551, 0.9926, 0.3989], ["O", 0.751, 0.4986, 0.725], ["O", 0.8415, 0.9752, 0.4053], ["O", 0.0593, 0.2363, 0.0339], ["O", 0.654, 0.9122, 0.7821], ["O", 0.3838, 0.0099, 0.4912], ["Sr", 0.2774, 0.6695, 0.3743], ["Ti", 0.7752, 0.5436, 0.206], ["Ti", 0.7433, 0.1019, 0.3798], ["Ti", 0.6548, 0.2187, 0.8771], ["O", 0.7114, 0.5113, 0.058], ["O", 0.6575, 0.4312, 0.5452], ["O", 0.6396, 0.9214, 0.0482], ["O", 0.6778, 0.2455, 0.7153], ["O", 0.6268, 0.6831, 0.5488], ["O", 0.7226, 0.1124, 0.2288], ["O", 0.0884, 0.6207, 0.4316], ["O", 0.1126, 0.3997, 0.5722], ["O", 0.8604, 0.3376, 0.909], ["Sr", 0.6542, 0.6932, 0.7866], ["Sr", 0.8516, 0.3156, 0.6135], ["Sr", 0.9944, 0.1115, 0.8593], ["Ti", 0.2189, 0.7825, 0.9797], ["O", 0.0631, 0.6369, 0.6709], ["O", 0.8907, 0.5731, 0.9022], ["O", 0.6136, 0.3986, 0.8725], ["O", 0.7763, 0.7808, 0.9396], ["O", 0.6492, 0.2693, 0.046], ["O", 0.9583, 0.8811, 0.2377], ["Sr", 0.269, 0.8813, 0.6421], ["Sr", 0.5065, 0.145, 0.6099], ["O", 0.3192, 0.6589, 0.955], ["O", 0.2643, 0.2135, 0.6738], ["Sr", 0.044, 0.4262, 0.3689], ["Ti", 0.2163, 0.2141, 0.0331], ["Ti", 0.7705, 0.9452, 0.8835], ["Ti", 0.5901, 0.4001, 0.7061], ["O", 0.3601, 0.8397, 0.0769], ["O", 0.6566, 0.8373, 0.353], ["O", 0.1421, 0.1865, 0.4414], ["O", 0.2721, 0.1153, 0.1536]]}, "structure_after_r2scan": {"lattice_angstrom": [[11.683, -0.227, 0.237], [-0.227, 11.253, 0.167], [0.237, 0.167, 11.524]], "sites_fractional": [["Sr", 0.3319, 0.2023, 0.3492], ["Sr", 0.4754, 0.9133, 0.8808], ["O", 0.198, 0.1123, 0.8997], ["Ti", 0.9961, 0.6934, 0.5293], ["O", 0.8842, 0.9445, 0.7678], ["O", 0.7798, 0.1049, 0.9229], ["O", 0.8275, 0.2344, 0.4382], ["Ti", 0.5788, 0.4276, 0.4115], ["O", 0.0642, 0.8373, 0.5536], ["Ti", 0.8221, 0.8315, 0.3127], ["Sr", 0.7749, 0.8986, 0.5943], ["O", 0.4813, 0.5542, 0.4166], ["Ti", 0.43, 0.6724, 0.0836], ["Ti", 0.6839, 0.756, 0.0566], ["Sr", 0.069, 0.4802, 0.9808], ["Sr", 0.8573, 0.2562, 0.1036], ["O", 0.5014, 0.293, 0.4363], ["O", 0.8691, 0.7459, 0.4273], ["O", 0.2294, 0.8842, 0.3067], ["O", 0.3425, 0.2624, 0.938], ["O", 0.0735, 0.7096, 0.0189], ["Sr", 0.9756, 0.7536, 0.8144], ["Ti", 0.0122, 0.8483, 0.0876], ["O", 0.8384, 0.703, 0.6442], ["Ti", 0.1226, 0.2363, 0.5833], ["O", 0.9948, 0.1866, 0.6595], ["O", 0.5514, 0.7192, 0.9716], ["Ti", 0.4926, 0.9455, 0.4035], ["Ti", 0.4604, 0.6616, 0.5984], ["O", 0.2496, 0.4064, 0.3148], ["O", 0.2022, 0.8348, 0.8408], ["O", 0.2982, 0.62, 0.5897], ["O", 0.4454, 0.3212, 0.1862], ["O", 0.3149, 0.6096, 0.1879], ["Ti", 0.5734, 0.3945, 0.1087], ["O", 0.5509, 0.695, 0.2005], ["Ti", 0.5836, 0.6933, 0.3602], ["Ti", 0.2909, 0.9505, 0.1814], ["O", 0.4475, 0.3076, 0.7278], ["O", 0.7952, 0.7149, 0.1787], ["O", 0.4384, 0.9964, 0.2624], ["O", 0.886, 0.516, 0.5109], ["Ti", 0.7616, 0.5863, 0.5617], ["Ti", 0.7782, 0.4759, 0.8914], ["O", 0.1602, 0.9091, 0.0805], ["O", 0.7044, 0.586, 0.3648], ["O", 0.4652, 0.5093, 0.0654], ["Ti", 0.3257, 0.4404, 0.1815], ["O", 0.1868, 0.472, 0.7963], ["O", 0.6208, 0.0396, 0.458], ["O", 0.3851, 0.0434, 0.7532], ["O", 0.451, 0.7802, 0.6933], ["O", 0.6469, 0.4162, 0.2494], ["Sr", 0.3755, 0.4675, 0.8771], ["O", 0.4548, 0.7821, 0.4376], ["Sr", 0.5825, 0.0797, 0.1264], ["Ti", 0.1714, 0.525, 0.6535], ["O", 0.231, 0.3894, 0.074], ["O", 0.8962, 0.4629, 0.2013], ["O", 0.5492, 0.1176, 0.9168], ["Ti", 0.3219, 0.1755, 0.802], ["O", 0.5002, 0.5453, 0.705], ["O", 0.9399, 0.9271, 0.9846], ["Sr", 0.0603, 0.9808, 0.393], ["O", 0.7386, 0.5061, 0.7293], ["O", 0.8494, 0.9789, 0.4039], ["O", 0.0578, 0.2464, 0.0257], ["O", 0.6613, 0.9159, 0.7828], ["O", 0.3903, 0.0121, 0.4933], ["Sr", 0.2778, 0.6673, 0.3773], ["Ti", 0.7694, 0.5422, 0.2066], ["Ti", 0.7587, 0.1083, 0.3817], ["Ti", 0.666, 0.2168, 0.8888], ["O", 0.7116, 0.5215, 0.0558], ["O", 0.6527, 0.4323, 0.552], ["O", 0.6725, 0.9104, 0.0492], ["O", 0.6685, 0.2478, 0.7234], ["O", 0.6256, 0.6906, 0.5489], ["O", 0.7502, 0.1209, 0.2302], ["O", 0.0821, 0.6283, 0.4202], ["O", 0.1125, 0.4005, 0.5654], ["O", 0.8321, 0.3314, 0.8933], ["Sr", 0.6403, 0.6964, 0.7802], ["Sr", 0.8468, 0.3259, 0.6275], ["Sr", 0.9959, 0.1142, 0.858], ["Ti", 0.2219, 0.7807, 0.9802], ["O", 0.0565, 0.6235, 0.6674], ["O", 0.9053, 0.56, 0.895], ["O", 0.6014, 0.3996, 0.8804], ["O", 0.7767, 0.7628, 0.9247], ["O", 0.6539, 0.2716, 0.0544], ["O", 0.9597, 0.8824, 0.2329], ["Sr", 0.2718, 0.8858, 0.6436], ["Sr", 0.5166, 0.148, 0.6049], ["O", 0.3202, 0.6584, 0.9606], ["O", 0.2441, 0.2031, 0.6677], ["Sr", 0.0322, 0.4275, 0.3685], ["Ti", 0.2112, 0.2111, 0.029], ["Ti", 0.7755, 0.9398, 0.8827], ["Ti", 0.5824, 0.3958, 0.7195], ["O", 0.3651, 0.8452, 0.0745], ["O", 0.6613, 0.8434, 0.3413], ["O", 0.1354, 0.1762, 0.4407], ["O", 0.2549, 0.1132, 0.1575]]}, "run_times": ["r²SCAN and HSE06 on the channel's crystal in our DFT code (4 atoms): 11 s on 16 vCPUs (Intel Xeon).", "melt, quench and vibrations of the glass with PET-MAD, 6 runs (104 atoms): 2,027 to 2,237 s each on 4 vCPUs (AMD EPYC).", "r²SCAN relaxation of the glass in our DFT code, 6 runs (104 atoms): 113 to 345 s each on 16 vCPUs (AMD EPYC).", "levels of the glass in our DFT code, once with HSE06 and twice with dielectric-dependent PBE0, 6 runs (104 atoms): 245 to 674 s each on 16 vCPUs (AMD EPYC, Intel Xeon).", "melt and quench of the insulator on the channel with PET-MAD, 10 runs (281 atoms): 1,000 to 1,819 s each on 16 vCPUs (AMD EPYC).", "r²SCAN relaxation of the stack in our DFT code, 10 runs (371 atoms): 382 to 2,041 s each on 16 vCPUs (AMD EPYC, Intel Xeon)."]}